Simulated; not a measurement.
{"formula": "Y3MgRu2", "space_group": "P4/mmm", "property": "relaxed structure and formation energy", "method": {"name": "r²SCAN", "program": "dft", "known_error": "On alloys and other crystals with few anions or none in our tests, it missed measured formation enthalpies by 0.05 eV per atom and volumes by 1.5% on average. Its competing phases and elements may have used any of our builds. Put on one zero, their energies agreed within 0.13 meV per atom in nine of ten, but about one magnetic run in fifty ended in another state."}, "notes": ["A learned potential took the relaxation's first steps, and DFT finished it. No distortion of lower symmetry was looked for, except any that an order of spins or orbitals brings, so the crystal may be unstable against one.", "The hull is built from a list of measured and predicted phases of these elements, in the same method. Most of those were relaxed by a learned potential and then loosely by DFT, which in a few left the potential's cell as it was.", "In our tests the cohesive energies of 22 transition metals missed by 0.4 eV per atom on average, and a compound carries its elements' errors in proportion.", "The states at the Fermi level are averaged over about 0.1 eV.", "A label such as Y1 counts that element's sites, in the structure's order.", "The formation energy is relative to hcp Y (ferromagnetic in r²SCAN, unlike the real metal; the moments lower that metal by about 40 meV per Y atom), hcp Mg and hcp Ru.", "Our list of phases has no other structure of this formula, so none was compared."], "values": {"formation_energy_eV_per_atom": -0.303, "energy_above_hull_meV_per_atom": 0, "cohesive_energy_eV_per_atom": 4.75, "band_gap_eV": 0.0, "states_at_fermi_level_per_eV_per_atom": 0.59, "unenhanced_sommerfeld_coefficient_mJ_per_K2_per_mol_of_atoms": 1.4, "density_g_per_cm3": 6.04, "volume_Å3_per_atom": 22.58, "magnetic_order": "none", "dimensions_of_bonding": 3, "is_polar": false, "nearest_neighbours_Å": {"Y–Ru": 2.88, "Mg–Mg": 3.43}, "neighbours": {"Y1": "8 Ru at 3.00 Å and 6 Y (2 at 3.33 and 4 at 3.43 Å)", "Y2": "4 Ru at 2.88 Å, 5 Y (1 at 3.33 and 4 at 3.43 Å) and 4 Mg at 3.44 Å", "Mg": "4 Mg at 3.43 Å and 8 Y at 3.44 Å [cuboctahedron]", "Ru": "8 Y (4 at 2.88 and 4 at 3.00 Å)"}, "shortest_distances_of_other_pairs_Å": {"Ru–Ru": 3.43}, "lowest_mixture_of_other_formulas": [{"formula": "Y2MgRu", "space_group": "P4/mmm", "share_of_atoms": 0.667, "formation_energy_eV_per_atom": -0.285, "structure_is_by_analogy": true}, {"formula": "Y3Ru2", "space_group": "I4/mmm", "share_of_atoms": 0.208, "formation_energy_eV_per_atom": -0.331, "structure_is_by_analogy": true}, {"formula": "YRu2", "space_group": "P6_3/mmc", "share_of_atoms": 0.125, "formation_energy_eV_per_atom": -0.314, "structure_is_from": "the Materials Project"}], "energy_above_that_mixture_meV_per_atom": -4}, "structure": {"cell": {"a": 3.426, "c": 11.543}, "sites": [["Y", "1a", 0, 0, 0], ["Y", "2g", 0, 0, 0.2882], ["Mg", "1d", 0.5, 0.5, 0.5], ["Ru", "2h", 0.5, 0.5, 0.1527]], "relaxed_in": "r²SCAN", "before_relaxation": {"source": "a calculated one, made by putting other elements into a structure from the Materials Project or the Crystallography Open Database and relaxing it with the learned potential PET-OMat", "space_group": "P4/mmm", "cell": {"a": 3.437, "c": 11.517}, "sites": [["Y", "1a", 0, 0, 0], ["Y", "2g", 0, 0, 0.2895], ["Mg", "1d", 0.5, 0.5, 0.5], ["Ru", "2h", 0.5, 0.5, 0.154]]}}, "notes_on_the_results": {"notes": ["The relaxed crystal is itself among the listed phases, one built by analogy with a form of Sc₃MgRu₂.", "No lower state came from starting with parallel or opposed spins."]}, "run_times": {"relaxation_and_ground_state": ["r²SCAN single point, 10 runs: from 8 s (6 atoms, 256 k-points, light settings) to 28 s (12 atoms, 128 k-points, spin-polarised, light settings) on 4 vCPUs (AMD EPYC), summing to 2.4 min.", "r²SCAN relaxation (6 atoms, 288 k-points, 4 steps): 18 s on 4 vCPUs (AMD EPYC).", "r²SCAN single point with band energies (6 atoms, 324 k-points, bands at 175 k-points): 13 s on 4 vCPUs (AMD EPYC).", "Together these used 12 vCPU-minutes."]}}